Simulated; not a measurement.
{"formula": "MgFeF4", "space_group": "Cmmm", "property": "magnetic ordering temperature, exchange couplings and magnons", "method": {"name": "r²SCAN+U (U = 2.5 eV on Fe) fit to collinear orders' energies, with a classical Monte Carlo", "program": "The DFT code and UppASD 6.0.2", "known_error": "On oxides and fluorides with a U it was mostly too low, and came within a quarter of the measured ordering temperature for 7 of 9 in our first test but only 1 of 11 in a second, where it gave 0.1 to 2 times the measured one, and it was far too high for a ferromagnetic iodide."}, "notes": ["These values belong to the calculated collinear order, which may well not be the real one, and another order would have others.", "The couplings are from the energies of collinear orders, with the relaxed crystal held. 20 runs were made, in cells of up to 24 atoms. The k-meshes have 32 to 72 points.", "The model leaves out anisotropy, which can hold a collinear order against a small gain.", "The Curie–Weiss temperature is much rougher than an ordering temperature, and can have the wrong sign where couplings compete.", "A coupling's neighbours are the number of such pairs that an atom of its first site has, on average.", "With the same couplings, quantum spins S would have mean-field and Curie–Weiss temperatures (S + 1)/S times as large as these classical ones.", "With a U the couplings and magnons may still be too strong. Classical spins order too low, which can hide that in the temperature.", "The remaining notes are on the crystal's structure and ground state.", "In our tests on five chlorides and bromides, the gap in r²SCAN with a U was up to 1.5 eV too narrow. We have tested no fluoride, whose gap may be several eV too narrow.", "r²SCAN+U can choose the wrong magnetic order, or give one to a crystal that really has none."], "caution": "Some of these results are doubtful; see the notes after them.", "values": {"neel_temperature_K": null, "mean_field_temperature_K": null, "curie_weiss_temperature_K": 4.7, "model_keeps_the_order": false, "magnon_bandwidth_meV": null, "mean_spins_with_what_they_induce_μB": {"Fe": 4.0}, "chief_couplings": [{"pair": "Fe–Fe", "distance_Å": 3.15, "neighbours": 2, "spins": "parallel", "J_meV": 0.97}, {"pair": "Fe–Fe", "distance_Å": 4.69, "neighbours": 4, "spins": "half opposed", "J_meV": -0.01}, {"pair": "Fe–Fe", "distance_Å": 5.65, "neighbours": 8, "spins": "half opposed", "J_meV": -0.04}, {"pair": "Fe–Fe", "distance_Å": 6.31, "neighbours": 2, "spins": "parallel", "J_meV": -0.03}, {"pair": "Fe–Fe", "distance_Å": 6.61, "neighbours": 2, "spins": "opposed", "J_meV": -0.15}]}, "structure": {"cell": {"a": 6.608, "b": 6.663, "c": 3.155}, "sites": [["Mg", "2a", 0, 0, 0], ["Fe", "2c", 0.5, 0, 0.5], ["F", "4h", 0.1928, 0, 0.5], ["F", "4i", 0, 0.2935, 0]], "relaxed_in": "r²SCAN+U (U = 2.5 eV on Fe)", "starting_structure": "a calculated one from the Open Quantum Materials Database"}, "ground_state": {"method": "r²SCAN+U", "program": "dft", "energy_above_hull_meV_per_atom": 13, "magnetic_order": "antiferromagnetic", "kind_of_order_is_decided_in_this_method": false}, "notes_on_the_results": {"notes": ["They are fitted to E = −Σ J e·e over pairs of unit vectors, so a positive J favours parallel spins. There are 7 couplings, out to 7.3 Å, which take in those of longer bonds. Of the couplings, 2 are too small to tell from none, and taken as none. The fit misses the energies by 0.00 meV per spin, where those energies span 2.4 meV per spin.", "All of one atom's couplings add up to: Fe +2.19 meV. In such a sum each counts as positive where it favours this order. In the model, parallel spins lie 0.49 meV per spin above this order, with the structure held.", "Cooled in UppASD, the model ends in a spiral or canted state, 0.03 meV per spin below this order. That gain is 2.4% of the cooled state's energy. In that state the Fe–Fe pairs at 5.65 Å that are parallel in this order have a mean cosine of −0.31, and the Fe–Fe pairs at 5.65 Å that are opposed in this order have a mean cosine of −0.31.", "In a classical Monte Carlo (UppASD) the cooled state orders at 3.4 K, against 8.7 K in mean field. Since that state isn't the collinear order that was calculated, neither of its temperatures is given as a value.", "The remaining notes are on the crystal's structure and ground state.", "The magnetic order is undecided, since the lowest states are too close to rank with confidence.", "The gap depends on the order: in r²SCAN+U and on the same k-points, another state, with a net moment of 4.0 μB per formula unit, has a gap that is 0.19 eV narrower."]}, "run_times": {"this_property": ["r²SCAN+U single point, 20 runs (spin-polarised): from 7 s (12 atoms, 72 k-points) to 21 s (24 atoms, 32 k-points) on 4 vCPUs (AMD EPYC), summing to 4.3 min.", "UppASD, classical Heisenberg Monte Carlo temperature scan with the model's ground state (2 spins and 18 couplings per cell, supercells of some thousands of spins): 35 s on 16 vCPUs (AMD EPYC).", "Together these used 27 vCPU-minutes."]}}